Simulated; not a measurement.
{"formula": "W6MoCr", "space_group": "Cmmm", "property": "magnetic ground state among collinear orders", "method": {"name": "r²SCAN", "program": "dft", "known_error": "On metals of V to Ni other than oxides and halides in our tests, it told rightly whether a magnet has a net moment or is an antiferromagnet in 82 of 96, made strong magnets' net moments 14% too large on average, and gave moments to 13 of 22 that have no magnetic order. Its competing phases and elements may have used any of our builds. Put on one zero, their energies agreed within 0.13 meV per atom in nine of ten, but about one magnetic run in fifty ended in another state."}, "notes": ["The moments are spins alone, and a site's is that within a sphere whose radius is about 0.4 of its atom's shortest bond.", "A label such as W1 counts that element's sites, in the structure's order.", "Moments that are too large can reverse the polarisation's sign, as they do in iron.", "r²SCAN puts the magnetic metals Cr, Fe and Co too low in energy beside many of their compounds, so one that has been made can seem unstable, most of all where that element is among its competing phases.", "In our tests r²SCAN made most magnetic metals' net moments too large, a few by over half. A weak moment can be several times too large, and even a large one may not be real."], "caution": "Some of these results are doubtful; see the notes after them.", "structure": {"cell": {"a": 6.266, "b": 8.87, "c": 4.431}, "sites": [["W", "4e", 0.25, 0.25, 0], ["W", "4h", 0.2538, 0, 0.5], ["W", "4j", 0, 0.2513, 0.5], ["Mo", "2a", 0, 0, 0], ["Cr", "2b", 0.5, 0, 0]], "relaxed_in": "r²SCAN", "starting_structure": "a calculated one from the Alexandria database"}, "values": {"magnetic_order": "ferromagnetic", "kind_of_order_is_decided_in_this_method": false, "net_moment_μB_per_formula_unit": 0.26, "magnetisation_T": 0.024, "site_moments_μB": {"W1": -0.08, "W2": -0.08, "W3": 0.04, "Mo": 0.07, "Cr": 0.45}, "spin_polarisation_at_fermi_level_percent": -2, "list_of_orders": [{"order": "parallel spins", "energy_meV_per_magnetic_atom": 0}, {"order": "no moments", "energy_meV_per_magnetic_atom": 0.2}]}, "ground_state": {"method": "r²SCAN", "program": "dft", "energy_above_hull_meV_per_atom": 72}, "notes_on_the_results": {"notes": ["By their coarse meshes of k-points, the list's energies can be several meV off.", "The polarisation is averaged over about 0.1 eV, and is negative since it favours the minority spin.", "The magnetic order is undecided, since the lowest states are too close to rank with confidence. The values are for one of them. DFT often gives a metal weak moments that the real one lacks, so this one's may not be real.", "This is the lowest state found from 12 collinear starts. The list's distances and energies, per Cr, are from rougher runs with fewer k-points, on the structure relaxed from parallel spins. With the full k-points, and relaxed only where that promised a gain, the best other state lies 1.0 meV per Cr higher.", "Its bands and formation energy have no values with spin–orbit coupling, since the further runs for that didn't find the crystal's magnetic state again."]}}